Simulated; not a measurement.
{"formula": "Na3SbSe4", "space_group": "I-43m", "property": "refractive index and optical absorption", "method": {"name": "r²SCAN+rVV10 by independent particles, moved to HSE06's gap, without excitons, local fields, phonons or spin–orbit coupling", "program": "dft", "known_error": "In our tests on 54 crystals with direct gaps over 1.2 eV, it missed the refractive index measured below the gap by 3% on average, while Abbe numbers were about a quarter too high, and absorption near the edge was often only half the measured."}, "notes": ["If p, d or f levels of Sb form a band edge, spin–orbit coupling mixes them, which can brighten a weak or forbidden transition, though not one that parity forbids.", "The onsets share the error of HSE06's gap. In our tests on 150 semiconductors to which it gave 1 to 4 eV, HSE06 missed the measured gap by 0.3 eV on average, and was up to about 1 eV too narrow in ionic ones.", "The remaining notes are on the crystal's structure and ground state.", "The gap in r²SCAN+rVV10 is typically 20 to 30% too narrow, by our tests."], "caution": "Some of these results are doubtful; see the notes after them.", "values": {"refractive_index_at_long_wavelengths": 2.41, "electronic_permittivity": 5.81, "refractive_index_at_589_nm": 2.66, "abbe_number": null, "onset_of_direct_absorption_at_1_per_μm_eV": 2.58, "onset_above_band_gap_eV": 0.65, "onset_of_direct_absorption_at_10_per_μm_eV": 2.94, "direct_absorption_at_589_nm_per_μm": 0.039, "efficiency_of_an_ideal_solar_cell_0.5_μm_thick_by_direct_absorption_percent": 9.8}, "structure": {"cell": {"a": 7.425}, "sites": [["Na", "6b", 0, 0.5, 0.5], ["Sb", "2a", 0, 0, 0], ["Se", "8c", 0.1936, 0.1936, 0.1936]], "relaxed_in": "r²SCAN+rVV10", "starting_structure": "a measured one from the Crystallography Open Database"}, "ground_state": {"method": "r²SCAN+rVV10", "program": "dft", "energy_above_hull_meV_per_atom": 0, "magnetic_order": "none"}, "notes_on_the_results": {"notes": ["Every transition is moved up by 0.56 eV, which makes the least direct gap 1.93 eV, as in HSE06. That is also its band gap.", "The transition across r²SCAN+rVV10's least direct gap, at H, is forbidden or nearly so: its Kane energy 2|p|²/m is under 0.01 eV. The first transition at that point whose mean Kane energy is 1 eV or more lies 2.17 eV higher.", "Direct absorption that is under 1 per μm, but can still matter in a thick piece, begins at the least direct gap of 1.93 eV.", "Up to 9 eV, the mean ε₂, smoothed, has peaks of 7.1 at 3.1 eV, 4.6 at 4.4 eV, 13 at 5.7 eV and 6.9 at 7.2 eV.", "Light of 589 nm lies above the direct gap, so the index there is the real part of a complex one, which we haven't tested and which can change fast with the wavelength. The index rises by 0.2970 from 656 to 486 nm, for an Abbe number of 5.6, which doesn't count, since the crystal absorbs at or near those wavelengths.", "Sunlight (AM1.5G) offers 16.3 mA/cm² above the band gap of 1.93 eV, of which a film 500 nm thick on a mirror, with no reflection at its front, absorbs 6.6. With only the radiative loss of a perfect absorber with that gap, a film's efficiency would be 9.8%.", "Spin–orbit coupling, which is left out, narrows the least direct gap by 0.06 eV, and may move the onsets by as much."]}, "run_times": {"this_property": ["HSE06 single point with band energies (8 atoms, 5×5×5 k-mesh, bands at 2 k-points): 42 s on 16 vCPUs (AMD EPYC).", "r²SCAN+rVV10 single point with independent-particle optics, 2 runs (8 atoms, 5×5×5 k-mesh): 12 s (1 k-point for the optics, 13 empty bands) and 42 s (38 empty bands) on 4 vCPUs (AMD EPYC).", "Together these used 15 vCPU-minutes."]}}